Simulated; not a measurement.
{"formula": "NaErS2", "space_group": "R-3m", "property": "point defect", "of": {"defect": "Er vacancy"}, "method": {"name": "HSE06 supercell at one k-point, with the atoms held where r²SCAN left them after a search in PBEsol, and corrected for its size", "program": "VASP 6.6.1, with our DFT code for the band gap and the permittivities, and pydefect 0.10.1 for the correction", "known_error": "This sort of defect wasn't checked systematically, but donors' levels deeper than 0.1 eV were 0.3 eV from measured ones on average, and anion vacancies' 0.5 eV; it binds localised holes less deeply than our study in r²SCAN, by up to 2 eV in the widest gaps."}, "notes": ["Charges from +3 to −3 were calculated, in a supercell of 48 atoms whose images lie 10.5 Å apart. There, at one mean-value k-point, away from Γ, VASP relaxed 32 defect structures with PBEsol, and then, with r²SCAN, the best at each charge that the defect held. A relaxation stops, often at its first step in the second functional, once it is predicted to gain under 4 meV more in the first or 8 meV in the second, and that gain is counted. One that runs out of steps may have up to 50 meV left. The size correction (after Kumagai and Oba) uses a static permittivity of 8.4 to 14.3 by axis.", "At a charge of −1 or above, the vacancy's holes can bond the anions around it in many ways. So further starting structures brought those anions together, or moved one towards the empty site. The most promising new structures, if any, were also relaxed in r²SCAN, and count where it finds them clearly lower. A still lower one isn't ruled out.", "The remaining notes are on the crystal's structure and ground state.", "Er is calculated as trivalent, with its 4f electrons held in the core, so their moment and levels are left out. Its PAW file is pslibrary's, regenerated with an added f projector that was set by agreement with VASP.", "The gap in r²SCAN is usually too narrow, but the 4f levels that are left out, above all Pr's and Tb's, can really lie inside a wide gap, and make the real one narrower still."], "caution": "Some of these results are doubtful; see the notes after them.", "values": {"host_band_gap_eV": 3.25, "stable_charges": [3, 1, -1, -3], "further_charges_may_be_stable": true, "transition_levels": [{"charges": "+3/+1", "above_valence_band_eV": 0.43, "below_conduction_band_eV": 2.82}, {"charges": "+1/-1", "above_valence_band_eV": 1.2, "below_conduction_band_eV": 2.06}, {"charges": "-1/-3", "above_valence_band_eV": 1.4, "below_conduction_band_eV": 1.85}]}, "structure": {"cell": {"a": 3.931, "c": 19.821}, "sites": [["Na", "3a", 0, 0, 0], ["Er", "3b", 0, 0, 0.5], ["S", "6c", 0, 0, 0.2421]], "relaxed_in": "r²SCAN", "starting_structure": "a measured one from the Crystallography Open Database"}, "ground_state": {"method": "r²SCAN", "program": "our DFT code", "energy_above_hull_meV_per_atom": 0, "magnetic_order_without_4f_moments": "none"}, "notes_on_the_results": {"notes": ["VASP then ran HSE06 on seven of the defect's structures and on the perfect cell, with the atoms held. Those are the states that were stable in r²SCAN or might become so, and the hybrid hasn't tested any other charge. The valence-band top is the perfect cell's highest level, moved by r²SCAN's step from its k-point to the true top, and the gap of 3.3 eV is HSE06's by our DFT code. The 4f electrons of Er are held in the core, so any band edge, level or trapping that they would bring is left out.", "As the Fermi level rises through the gap, the defect's charge goes from +3 to +1, then −1, then −3. (+3/+1) lies 0.43 eV above the valence-band top and 2.82 eV below the conduction-band bottom. It takes more than one electron at once (negative U), and there the charge +2 lies 0.20 eV higher. (+1/−1) lies 1.20 eV above the valence-band top and 2.06 eV below the conduction-band bottom. It takes more than one electron at once (negative U), and there the charge 0 lies 0.42 eV higher. (−1/−3) lies 1.40 eV above the valence-band top and 1.85 eV below the conduction-band bottom. It takes more than one electron at once (negative U), and there the charge −2 lies 0.41 eV higher.", "Counting from the valence-band top, the study from r²SCAN's energies, in the same gap, has (+3/+1) at 0.37 eV; (+1/−2) at 1.13 eV; (−2/−3) at 1.44 eV. That study's energy at a charge of −2 isn't plain r²SCAN's, whose self-interaction tends to spread a carrier. The trapped hole's energy is taken from its orbital, as calculated in the same structure without that carrier.", "At a charge of −3, its 6 nearest S (at first 2.72 Å away) move about 0.15 Å outwards. At a charge of −1, its 6 nearest S (at first 2.72 Å away) move by up to 0.3 Å outwards and 0.7 Å inwards, and two S have formed a bond of 2.12 Å. At a charge of +1, one S atom nearby moves 2.2 Å, into the empty site, and then has 2 S at 2.12 Å. At a charge of +3, one S atom nearby moves 3.0 Å, into the empty site, and then has 3 S at 2.09 to 2.19 Å.", "With self-interaction taken out, the study in r²SCAN traps a hole 1.44 eV from the valence-band top, at a charge of −2. Methods can differ by half an eV or more on such a carrier, even on one structure.", "At a charge of +3 it has in effect become S on Er's site beside a vacancy of S. No barrier to that change was calculated, so a plain vacancy may persist, with other levels. Only the nearest neighbours are listed, so longer bonds may be left out.", "The study in r²SCAN has these doubts, which the hybrid hasn't tested. With the Fermi level at the conduction-band bottom, Na on Er's site and a distant vacancy of Na together cost 1.1 eV less, so there this vacancy may turn into such a pair.", "HSE06 often makes so wide a gap too narrow, by a few tenths of an eV or, in the widest, by over 2 eV, so levels may lie further from one edge or both than is given, and one just inside the true gap may be missed.", "The remaining notes are on the crystal's structure and ground state.", "Learned potentials relaxed some other structures of this formula and put them higher, and DFT didn't calculate them, so one may still be lower."]}, "run_times": {"this_property": ["Our DFT code, r²SCAN single point (4 atoms, 108 k-points): 6 s on 4 vCPUs (Intel Xeon).", "Our DFT code, HSE06 single point with band energies (4 atoms, 108 k-points, bands at 1 k-point): 15 s on 16 vCPUs (Intel Xeon).", "Our DFT code, r²SCAN single point with band energies (4 atoms, 256 k-points, bands at 4 k-points): 7 s on 4 vCPUs (Intel Xeon).", "Our DFT code, r²SCAN DFPT Γ-point phonons, permittivity and Born charges with their ground state (4 atoms, 108 k-points, 256-point k-mesh for the field's response in a reduced basis, 400-point k-mesh for the sum of the electric susceptibility): 86 s on 4 vCPUs (AMD EPYC).", "pydefect, finite-size charge corrections, 50 runs: 2 to 4 s each on 4 vCPUs, summing to 2.0 min.", "Its runs, timed or not, include those on the perfect crystal, and the semilocal search for the defect's structures."]}}